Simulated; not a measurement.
{"formula": "NiCo2Te6", "space_group": "P-31m", "property": "optical response and colour of a metal", "method": {"name": "r²SCAN+rVV10", "program": "dft", "known_error": "In our tests on 21 metals, its reflectance near 633 nm missed the measured one by 4 percentage points in the median, but by 19 to 28 in copper, TiN and AuAl₂, and in an earlier test by 38 in VN."}, "notes": ["The spectrum is that of independent particles, without local fields or spin–orbit coupling. The free electrons' damping isn't calculated, but taken as 0.1 eV. The transitions between bands are smeared by 0.1 eV, and their lifetimes, which would smooth peaks and dips, are left out.", "A reflectance is a flat surface's at normal incidence, and the colour is that of its mirror reflection in daylight. They and ε are means over polarisations. The film is free-standing and has that mean ε, and the sunlight is AM1.5G. The sphere is far smaller than the wavelength, and a value for a range is a mean over photon energy. The dip is the lowest clear local minimum from 390 to 750 nm, and its place is only rough.", "Local fields would change ε most for light polarised perpendicular to its layers.", "The lowest plasmon is taken as the first energy at which ε₁ rises through zero with an ε₂ under 2, or under 5 if that zero is sharp. The strongest peak of energy loss can lie far higher. Over 8 eV ε₁ often grazes zero, so the plasmon can be many eV wide, and another zero could have counted. Its energy hasn't been tested against measurement."], "structure": {"cell": {"a": 6.573, "c": 5.424}, "sites": [["Ni", "1a", 0, 0, 0], ["Co", "2c", "1/3", "2/3", 0], ["Te", "6k", 0.3374, 0, 0.239]], "relaxed_in": "r²SCAN+rVV10", "starting_structure": "a calculated one from the Alexandria database"}, "values": {"unscreened_plasma_energy_of_free_electrons_eV": 4.35, "least_unscreened_plasma_energy_over_polarisations_eV": 3.3, "polarisation_of_plasmon_and_onset": "across c", "lowest_plasmon_eV": 18.73, "interband_onset_eV": null, "reflectance_percent": {"450 nm": 55, "550 nm": 55, "633 nm": 54, "650 nm": 54}, "permittivity_at_633_nm": {"ε1": 0.76, "ε2": 21}, "dip_in_reflectance": {"wavelength_nm": 670, "reflectance_percent": 53}, "interband_ε2": {"0.5 eV": 32, "0.75 eV": 27, "1 eV": 29, "1.25 eV": 25, "1.5 eV": 22, "2 eV": 21, "3 eV": 9.8, "5 eV": 6.8}, "colour_CIELAB": {"L*": 79, "a*": -2, "b*": 0, "C*": 2}, "sunlight_absorbed_by_an_opaque_piece_percent": 43, "daylight_through_a_10_nm_film_percent": 23, "width_of_hyperbolic_range_eV": 0.0, "absorption_of_a_small_sphere_in_water_um2_per_um3": {"400 to 700 nm": 17, "700 to 1350 nm": 5.5}, "mean_interband_ε2_from_800_to_2500_nm": 27}, "ground_state": {"method": "r²SCAN+rVV10", "program": "dft", "energy_above_hull_meV_per_atom": 5, "magnetic_order": "none"}, "notes_on_the_results": {"notes": ["The free electrons' plasma energy is 4.35 eV (4.8 across c and 3.3 along c). The plasmon is given for light polarised across c, where the crystal conducts best. That polarisation's ε₁ first rises through zero at 4.23 eV, but with an ε₂ of 6.1 that is too damped to count as a plasmon. The lowest zero that is sharp, or has little loss, is the plasmon at 18.73 eV.", "For light polarised across c, the ε₂ of the transitions between bands is already over 1 at 0.3 eV, the lowest energy that is looked at, so no onset is given. A clear window, in which it stays under 1 just above the plasmon, is looked for only where the plasmon lies under 5 eV.", "At 633 nm, by axis, ε is −1.3 + 22i across c and 4.8 + 19i along c. Depending on the polarisation, it reflects 56% across c and 49% along c, a contrast of 7 points.", "The absorption of a small sphere of it in water has no strong, clear peak between 0.5 and 5 eV, but rises to 65 μm² per μm³ by 5 eV. The sphere's plasmon needs ε₁ near −3.5 and a small ε₂.", "From 0.60 eV to 3.82 eV, ε₁ is negative for one polarisation and positive for another, and that is the widest of several such stretches. But to count as hyperbolic it has to be larger in size than ε₂ in both, and no such range is 0.05 eV wide. Within that stretch it comes nearest at 0.78 eV, where ε is −15 + 34i across c and 11 + 26i along c."]}, "run_times": {"this_property": ["r²SCAN+rVV10 single point with independent-particle optics (9 atoms, 324 k-points, 148 bands, k·p interpolation between the k-points): 1.9 min on 4 vCPUs (AMD EPYC)."]}}